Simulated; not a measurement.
{"formula": "SrCuTeO6", "space_group": "P312", "property": "effective masses", "method": {"name": "r²SCAN without spin–orbit coupling or phonons, as the bare bands' conductivity masses, averaged over each edge's carriers at 300 K", "program": "The DFT code and BoltzTraP2 26.3.1"}, "notes": ["A carrier's mass is the harmonic mean over directions.", "The distance to the next band is the least at one k-point, among the states within 0.1 eV of the edge.", "The masses are averaged over magnetic domains.", "The moments are held in their order, which a real crystal may have lost at 300 K. Another order, even of nearly the same energy, can halve or double a heavy mass.", "The remaining notes are on the crystal's structure and ground state.", "r²SCAN can choose the wrong magnetic order, or give one to a crystal that really has none."], "caution": "Some of these results are doubtful; see the notes after them.", "values": {"electron_mass_mₑ": 7.7, "electron_masses_by_direction_mₑ": {"in the ab plane": 5.8, "along c": 20}, "electron_density_of_states_mass_mₑ": 10, "effective_density_of_conduction_states_at_300_K_per_cm3": 8e+20, "distance_to_the_next_conduction_band_of_its_spin_eV": 0.33, "hole_mass_mₑ": 11, "hole_masses_by_direction_mₑ": {"in the ab plane": 12, "along c": 10}, "hole_density_of_states_mass_mₑ": 7.5, "effective_density_of_valence_states_at_300_K_per_cm3": 5.2e+20, "distance_to_the_next_valence_band_of_its_spin_eV": 0.45}, "structure": {"cell": {"a": 5.092, "c": 5.431}, "sites": [["Sr", "1a", 0, 0, 0], ["Cu", "1d", "1/3", "2/3", 0.5], ["Te", "1f", "2/3", "1/3", 0.5], ["O", "6l", 0.3801, 0.0015, 0.7002]], "relaxed_in": "r²SCAN", "starting_structure": "a calculated one from the Alexandria database"}, "ground_state": {"method": "r²SCAN", "program": "dft", "energy_above_hull_meV_per_atom": 69, "magnetic_order": "antiferromagnetic"}, "notes_on_the_results": {"notes": ["The gap of these bands, 0.49 eV, is well under HSE06's, 1.64, but HSE06 can overstate the gaps of such compounds, so either may be the nearer.", "The real crystal may be a metal, without these band edges.", "The magnetic cell is twice as large as the crystal's primitive cell. That folds the bands, so the next band can be the same one, brought from another wavevector.", "The remaining notes are on the crystal's structure and ground state.", "A distortion to a lower symmetry strains the crystal by up to 2.1% and shifts atoms by up to 0.08 Å, which is averaged out in the structure that is given.", "Without a U, the gap in r²SCAN of a compound with moments on an open d shell can be several times too narrow."], "on_the_method": {"known_error": "We have no test on magnets or on bands as narrow as its electrons' and holes', whose masses depend strongly on the functional, and whose real carriers often hop as small polarons."}}, "run_times": {"this_property": ["r²SCAN single point with band energies, 5 runs (18 atoms, 150 k-points, spin-polarised): from 37 s (bands at 1 k-point) to 2.2 min (bands at 320 k-points) on 16 vCPUs (Intel Xeon), summing to 7.8 min.", "BoltzTraP2, band interpolation and Boltzmann transport (18 atoms, 6 bands, 379 irreducible k-points): 3 s on 4 vCPUs (AMD EPYC).", "Together these used 2.1 vCPU-hours."]}}